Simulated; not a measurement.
{"series": "Permittivity and gap: perovskite ATiO₃, as a (001) film clamped to the lattice of SrMoO₃", "what_changes": "A", "about": "These values are gathered from the members' own records, and the series may have further members that aren't given here. A pair of members is compared in the methods that have both. The methods disagree on it if two put it in opposite orders, each by more than any stated margin, and it's otherwise too close to tell if one is within that margin. Signs are counted likewise. A percentage is null where the mean size is within the margin. Agreement between methods doesn't show that they're right.", "quantities": [{"quantity": "1000 over the static permittivity normal to the film", "methods_and_checks": [{"for": ["Ba"], "about": "DFT in VASP at 0 K, in small ordered cells, from structures that the learned potential PET-MAD proposed. Each functional has its own relaxations. A ferroelectric cell's permittivity is that of one frozen domain. So a dopant or strain that makes it more polar can lower it here, and yet raise it at room temperature, by bringing the Curie point nearer. No such permittivity has a check against measurements. Of the checks against measurements that bear on such cells, r²SCAN+rVV10 passed 2 and missed 3, as the members' records say."}, {"for": ["Ca"], "about": "DFT in VASP at 0 K, in small ordered cells, from structures that the learned potential PET-MAD proposed. Each functional has its own relaxations. A ferroelectric cell's permittivity is that of one frozen domain. So a dopant or strain that makes it more polar can lower it here, and yet raise it at room temperature, by bringing the Curie point nearer. No such permittivity has a check against measurements. Of the checks against measurements that bear on such cells, r²SCAN+rVV10 passed 2 and missed 3, as the members' records say. Undoped CaTiO₃'s permittivity in r²SCAN+rVV10 is about 290 to 590 along its axes, against a measured 170 at room temperature (quoted by Železný and others)."}, {"for": ["Sr"], "about": "DFT in VASP at 0 K, in small ordered cells, from structures that the learned potential PET-MAD proposed. Each functional has its own relaxations. A ferroelectric cell's permittivity is that of one frozen domain. So a dopant or strain that makes it more polar can lower it here, and yet raise it at room temperature, by bringing the Curie point nearer. No such permittivity has a check against measurements. Of the checks against measurements that bear on such cells, r²SCAN+rVV10 passed 2 and missed 3, as the members' records say. Undoped SrTiO₃ is slightly ferroelectric here in r²SCAN+rVV10 and PBEsol, but not in the LDA, so a change that undoes this can raise its permittivity. The real crystal isn't polar even when cold, because of its ions' quantum motion, which is left out here."}], "members": [{"member": "Ba", "note": "By formal charges, its ions' shifts give a polarisation in µC/cm² of 23.3 in r²SCAN+rVV10, 22.6 in PBEsol and 17.2 in the LDA. Its own record lists a doubt.", "r²SCAN+rVV10": 35.7, "PBEsol": 31.0, "LDA": 23.0}, {"member": "Ca", "note": "By formal charges, its ions' shifts give a polarisation in µC/cm² of 30.4 in r²SCAN+rVV10, 31.2 in PBEsol and 28.4 in the LDA. Its own record lists a doubt.", "r²SCAN+rVV10": 22.4, "PBEsol": 21.2, "LDA": 23.2}, {"member": "Sr", "note": "By formal charges, its ions' shifts give a polarisation in µC/cm² of 21.8 in r²SCAN+rVV10, 23 in PBEsol and 20.4 in the LDA. Its own record lists a doubt.", "r²SCAN+rVV10": 8.5, "PBEsol": 6.9, "LDA": 9.5}], "agreement": {"margin": 0.4, "all methods": {"on_each_member's_sign": {"agree": 3, "disagree": 0}, "on_each_pair's_order": {"agree": 2, "disagree": 0, "too_close_to_tell": 1}}, "PBEsol against r²SCAN+rVV10": {"on_each_member's_sign": {"agree": 3, "disagree": 0}, "on_each_pair's_order": {"agree": 3, "disagree": 0}, "mean_difference": -2.5, "mean_absolute_difference_as_percent_of_the_mean_size": 11.3, "mean_absolute_difference_in_changes_between_members_as_percent_of_their_mean_size": 12.9}, "LDA against r²SCAN+rVV10": {"on_each_member's_sign": {"agree": 3, "disagree": 0}, "on_each_pair's_order": {"agree": 2, "disagree": 0, "too_close_to_tell": 1}, "mean_difference": -3.63, "mean_absolute_difference_as_percent_of_the_mean_size": 21.8, "mean_absolute_difference_in_changes_between_members_as_percent_of_their_mean_size": 50.4}}}, {"quantity": "1000 over the mean static permittivity", "methods_and_checks": [{"for": ["Ba"], "about": "DFT in VASP at 0 K, in small ordered cells, from structures that the learned potential PET-MAD proposed. Each functional has its own relaxations. A ferroelectric cell's permittivity is that of one frozen domain. So a dopant or strain that makes it more polar can lower it here, and yet raise it at room temperature, by bringing the Curie point nearer. No such permittivity has a check against measurements. Of the checks against measurements that bear on such cells, r²SCAN+rVV10 passed 2 and missed 3, as the members' records say."}, {"for": ["Ca"], "about": "DFT in VASP at 0 K, in small ordered cells, from structures that the learned potential PET-MAD proposed. Each functional has its own relaxations. A ferroelectric cell's permittivity is that of one frozen domain. So a dopant or strain that makes it more polar can lower it here, and yet raise it at room temperature, by bringing the Curie point nearer. No such permittivity has a check against measurements. Of the checks against measurements that bear on such cells, r²SCAN+rVV10 passed 2 and missed 3, as the members' records say. Undoped CaTiO₃'s permittivity in r²SCAN+rVV10 is about 290 to 590 along its axes, against a measured 170 at room temperature (quoted by Železný and others)."}, {"for": ["Sr"], "about": "DFT in VASP at 0 K, in small ordered cells, from structures that the learned potential PET-MAD proposed. Each functional has its own relaxations. A ferroelectric cell's permittivity is that of one frozen domain. So a dopant or strain that makes it more polar can lower it here, and yet raise it at room temperature, by bringing the Curie point nearer. No such permittivity has a check against measurements. Of the checks against measurements that bear on such cells, r²SCAN+rVV10 passed 2 and missed 3, as the members' records say. Undoped SrTiO₃ is slightly ferroelectric here in r²SCAN+rVV10 and PBEsol, but not in the LDA, so a change that undoes this can raise its permittivity. The real crystal isn't polar even when cold, because of its ions' quantum motion, which is left out here."}], "members": [{"member": "Ba", "note": "By formal charges, its ions' shifts give a polarisation in µC/cm² of 23.3 in r²SCAN+rVV10, 22.6 in PBEsol and 17.2 in the LDA. Its own record lists a doubt.", "r²SCAN+rVV10": 10.2, "PBEsol": 9.6, "LDA": 3.1}, {"member": "Ca", "note": "By formal charges, its ions' shifts give a polarisation in µC/cm² of 30.4 in r²SCAN+rVV10, 31.2 in PBEsol and 28.4 in the LDA. Its own record lists a doubt.", "r²SCAN+rVV10": 26.4, "PBEsol": 25.7, "LDA": 25.3}, {"member": "Sr", "note": "By formal charges, its ions' shifts give a polarisation in µC/cm² of 21.8 in r²SCAN+rVV10, 23 in PBEsol and 20.4 in the LDA. Its own record lists a doubt.", "r²SCAN+rVV10": 10.7, "PBEsol": 9.6, "LDA": 9.1}], "agreement": {"margin": 0.4, "all methods": {"on_each_member's_sign": {"agree": 3, "disagree": 0}, "on_each_pair's_order": {"agree": 2, "disagree": 0, "too_close_to_tell": 1}}, "PBEsol against r²SCAN+rVV10": {"on_each_member's_sign": {"agree": 3, "disagree": 0}, "on_each_pair's_order": {"agree": 2, "disagree": 0, "too_close_to_tell": 1}, "mean_difference": -0.8, "mean_absolute_difference_as_percent_of_the_mean_size": 5.1, "mean_absolute_difference_in_changes_between_members_as_percent_of_their_mean_size": 3.1}, "LDA against r²SCAN+rVV10": {"on_each_member's_sign": {"agree": 3, "disagree": 0}, "on_each_pair's_order": {"agree": 3, "disagree": 0}, "mean_difference": -3.27, "mean_absolute_difference_as_percent_of_the_mean_size": 20.7, "mean_absolute_difference_in_changes_between_members_as_percent_of_their_mean_size": 37.0}}}, {"quantity": "the permittivity between fields of ±1 MV/cm normal to the film", "methods_and_checks": ["DFT in VASP at 0 K, in small ordered cells, from structures that the learned potential PET-MAD proposed. Each functional has its own relaxations. Of the checks against measurements that bear on such cells, r²SCAN+rVV10 passed none and missed 1, as the members' records say."], "members": [{"member": "Ba", "note": "Its own record lists a doubt.", "r²SCAN+rVV10": 28.1, "PBEsol": 32.5, "LDA": 45.3}, {"member": "Ca", "note": "Its own record lists a doubt.", "r²SCAN+rVV10": 44.4, "PBEsol": 47.0, "LDA": 43.0}, {"member": "Sr", "note": "Its own record lists a doubt.", "r²SCAN+rVV10": 108.0, "PBEsol": 124.0, "LDA": 98.2}], "agreement": {"margin": 2.9, "all methods": {"on_each_member's_sign": {"agree": 3, "disagree": 0}, "on_each_pair's_order": {"agree": 2, "disagree": 0, "too_close_to_tell": 1}}, "PBEsol against r²SCAN+rVV10": {"on_each_member's_sign": {"agree": 3, "disagree": 0}, "on_each_pair's_order": {"agree": 3, "disagree": 0}, "mean_difference": 7.67, "mean_absolute_difference_as_percent_of_the_mean_size": 12.7, "mean_absolute_difference_in_changes_between_members_as_percent_of_their_mean_size": 16.8}, "LDA against r²SCAN+rVV10": {"on_each_member's_sign": {"agree": 3, "disagree": 0}, "on_each_pair's_order": {"agree": 2, "disagree": 0, "too_close_to_tell": 1}, "mean_difference": 2.0, "mean_absolute_difference_as_percent_of_the_mean_size": 15.7, "mean_absolute_difference_in_changes_between_members_as_percent_of_their_mean_size": 33.8}}}, {"quantity": "the gap, in eV", "methods_and_checks": ["DFT in VASP at 0 K, in small ordered cells, from structures that the learned potential PET-MAD proposed. Each functional has its own relaxations, but for the hybrids and any G₀W₀, which are on the r²SCAN+rVV10 structures. Of the checks against measurements that bear on such cells, HSE06 passed 1 and missed none, as the members' records say."], "members": [{"member": "Ba", "note": "Its own record lists a doubt.", "r²SCAN+rVV10": 2.42, "PBEsol": 2.03, "LDA": 1.89, "HSE06": 3.54, "dielectric-dependent hybrid": 3.53, "G₀W₀": 3.97}, {"member": "Ca", "note": "Its own record lists a doubt.", "r²SCAN+rVV10": 3.3, "PBEsol": 2.93, "LDA": 2.86, "HSE06": 4.48, "dielectric-dependent hybrid": 4.6}, {"member": "Sr", "note": "Its own record lists a doubt.", "r²SCAN+rVV10": 2.59, "PBEsol": 2.23, "LDA": 2.18, "HSE06": 3.72, "dielectric-dependent hybrid": 3.72}], "agreement": {"margin": 0.02, "all methods": {"on_each_member's_sign": {"agree": 3, "disagree": 0}, "on_each_pair's_order": {"agree": 3, "disagree": 0}}, "PBEsol against r²SCAN+rVV10": {"on_each_member's_sign": {"agree": 3, "disagree": 0}, "on_each_pair's_order": {"agree": 3, "disagree": 0}, "mean_difference": -0.373, "mean_absolute_difference_as_percent_of_the_mean_size": 13.5, "mean_absolute_difference_in_changes_between_members_as_percent_of_their_mean_size": 3.4}, "LDA against r²SCAN+rVV10": {"on_each_member's_sign": {"agree": 3, "disagree": 0}, "on_each_pair's_order": {"agree": 3, "disagree": 0}, "mean_difference": -0.46, "mean_absolute_difference_as_percent_of_the_mean_size": 16.6, "mean_absolute_difference_in_changes_between_members_as_percent_of_their_mean_size": 13.6}, "HSE06 against r²SCAN+rVV10": {"on_each_member's_sign": {"agree": 3, "disagree": 0}, "on_each_pair's_order": {"agree": 3, "disagree": 0}, "mean_difference": 1.14, "mean_absolute_difference_as_percent_of_the_mean_size": 41.3, "mean_absolute_difference_in_changes_between_members_as_percent_of_their_mean_size": 6.8}, "dielectric-dependent hybrid against r²SCAN+rVV10": {"on_each_member's_sign": {"agree": 3, "disagree": 0}, "on_each_pair's_order": {"agree": 3, "disagree": 0}, "mean_difference": 1.18, "mean_absolute_difference_as_percent_of_the_mean_size": 42.6, "mean_absolute_difference_in_changes_between_members_as_percent_of_their_mean_size": 21.6}}}]}